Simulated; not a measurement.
{"property": "binding of a point defect to a dislocation", "host": "Si", "host_structure": "diamond-cubic", "dislocation": "Frank partial of interstitial type", "burgers_vector": "1/3⟨111⟩, 3.14 Å long", "line": "⟨110⟩", "fault_plane": "{111}", "form": "5/7 ring, with every atom fourfold (rings as seen along the line)", "defect": "interstitial Fe", "series": ["Interstitials at the Frank partial of interstitial type in Si, by defect", "Interstitial Fe at the dislocations of Si, by dislocation", "Interstitial Fe at the Frank partial of interstitial type in diamond-cubic elements, by host"], "definition": "The defect's energy in the perfect crystal less that at its best place found at the core, each over the same cell without it, so that a positive value means attraction. The defect is defined by the atoms added and removed, and may take any shape. The main value has the Fermi level at the middle of each method's own gap, and on each side the charge that HSE06 makes stable there, among those found. The cores' own bands keep their filling.", "cell": "A periodic cell of 624 atoms, 15.4 Å long along the line, has two straight dislocations of opposite sign, joined by a ribbon of extrinsic stacking fault. Each lies 19 Å from the nearest other, and the cell was strained to cancel its mean stress, except along the line. One dislocation takes the defect.", "method": "Plane-wave PAW DFT in our DFT code, at 0 K, with no vibrations or spin–orbit coupling. Every run has a cutoff of 330 eV (the middle of its fade, and below the program's default for many elements) and Gaussian smearing of 0.01 eV. r²SCAN relaxed the structures, at its own lattice. The values in HSE06 and a dielectric-dependent r²SCAN hybrid (8.5% exact exchange, which is 1/ε∞ in r²SCAN) are single points on those. Each supercell's energy follows our DFT code's search for lower electronic states, magnetic ones included. The reference is a perfect supercell of 576 atoms with the same length along the line. Forces are under 0.02 eV/Å, at the k-point (¼, ¼, ¼). Charged cells have Kumagai and Oba's correction, with r²SCAN's static permittivity (a mean of 11.7), and the two cells are aligned by the potential at the atoms farthest from the cores. A charge counts only where our own test finds its carriers bound to the defect, and not spread through the cell or along a core. A carrier that only a hybrid's own relaxation would trap is missed.", "search": "At the core the learned potential PET-OMat made 96 relaxations, from unlike hollows and other places and from random leaps. At each charge of the main search another learned potential relaxed 76 starts. In 48 more in all, the interstitial had changed places with a near atom. DFT relaxed 10 structures: the lowest of those, and at other charges its own lowest, and some for their likeness to the crystal's best. The perfect crystal was searched likewise, with 5 in DFT.", "known_errors": "This kind of calculation missed its small check against measurements. In Si, r²SCAN binds neutral O 44% and neutral B 90% more strongly than measured, and neutral Au 53% more weakly, though measurements average over sites. A weaker check of sites, mostly against images of nitride alloys, passed with 9 of 10: in eight cases in GaN, AlN and diamond (four from one experiment) r²SCAN puts the solute on the observed side of the core, as its size alone would, and in GaN it picks the dislocation that gathers more Al, but not the one that gathers more Mg. Binding energies in other hosts, and the charge levels, are unchecked. In 15 repeats, a cell with 1.8 times the atoms changed r²SCAN's binding by 0.025 eV (3%) on average, and by up to 0.08 eV (20%) for a charged dopant in GaAs. In 5, a longer line changed it by 0.016 eV (1%) on average. In 29 random cases, two searches from different seeds, one twice as wide and neither with exchanges of atoms, gave main values within 0.05 eV in 25. For a vacancy and an interstitial in SiC they differed by 0.6 and 0.7 eV (19 and 66%). In 6 cases the energy at some charge differed by over 0.1 eV, so the other charges and the levels are less sure. On 67 bindings in 14 semiconductors, r²SCAN in VASP differed by 0.024 eV (2%) on average, and at most by 0.18 eV (43%), for Cu in InP. That leaves out five in which VASP ended in another spin state, and those in which it gave no value. In 58 tests of r²SCAN, PBEsol and RPBE on small cells, these settings gave forces within 0.5% of those at 600 eV with the default cores.", "doubts": ["Some of these results are doubtful; see the notes after them."], "charge": {"at_the_core": 1, "in_the_perfect_crystal": 1}, "binding_energy_eV": {"r²SCAN": 0.63, "HSE06": 0.51, "dielectric-dependent r²SCAN hybrid": 0.59}, "agreement": "All find attraction. They span 0.12 eV, or 21% of their mean size.", "by_charge": {"+2": {"r²SCAN at the core": "leaves holes in a band", "r²SCAN in the perfect crystal": "leaves holes in a band"}, "+1": {"r²SCAN at the core": "6 Si at 2.26–2.57 Å, 3.0 μB", "r²SCAN in the perfect crystal": "10 Si at 2.41–2.80 Å, 3.0 μB", "binding_eV": {"r²SCAN": 0.63, "HSE06": 0.51}}, "0": {"r²SCAN at the core": "7 Si at 2.18–2.65 Å, 2.0 μB", "r²SCAN in the perfect crystal": "10 Si at 2.39–2.73 Å, 2.0 μB", "binding_eV": {"r²SCAN": 0.53, "HSE06": 0.46}}, "−2": {"r²SCAN at the core": "leaves electrons in a band", "r²SCAN in the perfect crystal": "not calculated"}}, "charge_levels": {"about": "Transitions between the charges that count, in eV above the perfect crystal's valence edge, so with no shallow, hydrogen-like ones. HSE06 has only the charges that r²SCAN makes stable in or near its gap, at the core or in the crystal. The core's are given only within the window in which the clean core stays neutral, as judged by the clean array's bands and by opening a bond to trap two carriers.", "r²SCAN": {"crystal's_gap": 0.77, "in_the_perfect_crystal": {"+1/0": 0.15}, "window": [0.16, 0.42], "at_the_core": {"+1/0": 0.25}, "binding_eV_with_the_Fermi_level_at_the_window's_ends": [0.62, 0.53]}, "HSE06": {"crystal's_gap": 1.15, "in_the_perfect_crystal": {"+1/0": 0.75}, "window": [0.19, 0.8], "at_the_core": "none found", "binding_eV_with_the_Fermi_level_at_the_window's_ends": [0.51, 0.46]}}, "by_place": {"about": "r²SCAN's binding at each unlike place that it relaxed, with the charge 0 there and in the perfect crystal.", "columns": ["x from the core's middle (Å)", "y", "the clean site's volume (% over the crystal's)", "nearest atoms", "binding (eV)"], "rows": [[-0.4, 1.9, 0.5, "7 Si at 2.18–2.65 Å", 0.53], [-0.9, 1.4, 0.9, "7 Si at 2.29–2.81 Å", 0.49], [-1.4, 0.7, 1.7, "5 Si at 2.23–2.42 Å", 0.46], [-1.2, -2.2, 4.2, "7 Si at 2.24–2.74 Å", 0.23], [0.2, 0.6, -2.9, "6 Si at 2.20–2.57 Å", 0.17], [-1.5, 4.8, 0.4, "7 Si at 2.22–2.53 Å", 0.03]]}, "structures_in_r²SCAN": {"about": "Of the main states. Atoms are given in Å from the guest, with z along the line, and at the core y normal to {111}. The crystal's nearest neighbours are 2.36 Å apart. An interstitial's clean site is the six nearest atoms of the clean cell. A Löwdin charge depends on its basis, and suits only a comparison of the two places.", "clean_core": {"period_ang": 3.85, "in_7.70_ang_of_line": {"rings_of_3_4_5_or_7_atoms": {"5": 4, "7": 6}, "atoms_without_their_four_usual_neighbours": {}}, "shortest_and_longest_bonds_ang": {"Si–Si": [2.26, 2.54]}, "least_and_greatest_bond_angle_deg": [86, 133]}, "at_the_core": {"ang_from_the_core's_middle": 1.8, "side": "away from the extra half-plane (stretched)", "clean_site's_Voronoi_volume_percent_over_the_crystal's": 0.0, "electron's_potential_energy_at_the_clean_site_over_the_far_atoms'_eV": -0.0, "nearest_atoms": "6 Si at 2.26–2.57 Å", "host_atoms_that_moved_over_0.3_bonds": 0, "Lowdin_charge_e": 0.72, "moment_added_to_the_cell_muB": 3.0, "guest's_Hirshfeld_moment_muB": 2.4, "charge_correction_eV": 0.06, "atoms": ["Fe 0.00 0.00 0.00", "Si -0.12 2.25 0.25", "Si 1.29 -0.77 1.80", "Si 0.67 -2.23 -0.35", "Si -2.30 0.61 0.36", "Si 1.07 1.54 -1.74", "Si 1.17 -0.79 -2.14", "Si 1.06 1.53 2.13", "Si -2.37 -1.94 0.66", "Si -1.38 -2.96 -1.25", "Si -3.43 1.44 -1.57", "Si 3.48 -1.00 -1.96", "Si 3.56 -1.00 1.88", "Si -0.19 1.99 -3.65", "Si -1.35 -2.90 2.68", "Si -2.26 0.65 -3.48", "Si 0.69 -2.09 3.61"]}, "in_the_perfect_crystal": {"nearest_atoms": "10 Si at 2.41–2.80 Å", "host_atoms_that_moved_over_0.3_bonds": 0, "Lowdin_charge_e": 0.77, "moment_added_to_the_cell_muB": 3.0, "guest's_Hirshfeld_moment_muB": 2.46, "charge_correction_eV": 0.06, "atoms": ["Fe 0.00 0.00 0.00", "Si -0.09 -2.41 0.00", "Si -1.21 0.78 -1.94", "Si -1.20 0.78 1.95", "Si 2.29 0.83 0.00", "Si 2.18 -1.55 0.00", "Si 1.08 1.57 -1.91", "Si 1.08 1.57 1.91", "Si -1.19 -1.60 -1.95", "Si -1.19 -1.60 1.95", "Si -2.31 1.58 0.00"]}}, "notes_on_the_results": {"doubts": ["Our DFT code warned of changed_orbitals in r²SCAN."]}, "run_times": ["r²SCAN relaxation of the host alone in the dipole's cell, with a search for lower electronic states, in our DFT code (624 atoms): 403 s on 32 vCPUs (AMD EPYC).", "a search of a defect's sites and shapes, with the learned potential PET-OMat, 2 runs (576 to 624 atoms): 214 to 219 s each on 16 vCPUs (AMD EPYC, Intel Xeon).", "r²SCAN relaxation of the defect in the dipole's cell, with a search for lower electronic states, in our DFT code, 10 runs (625 atoms): 945 to 2,896 s each on 32 vCPUs (AMD EPYC).", "relaxations with a learned potential, and not DFT, 10 runs (577 to 625 atoms): 6 to 24 s each on one shared H100.", "HSE06 single point of the defect in the dipole's cell, with a search for lower electronic states, in our DFT code, 2 runs (625 atoms): 124 to 167 s each on one H200.", "HSE06 single point of the host alone in the dipole's cell, with a search for lower electronic states, in our DFT code (624 atoms): 51 s on one H200.", "r²SCAN relaxation of carriers that the clean core traps, in the dipole's cell, with a search for lower electronic states, in our DFT code, 2 runs (624 atoms): 420 to 443 s each on 32 vCPUs (AMD EPYC).", "dielectric-dependent r²SCAN hybrid single point of the defect in the dipole's cell, with a search for lower electronic states, in our DFT code, 2 runs (625 atoms): 140 to 183 s each on one H200.", "dielectric-dependent r²SCAN hybrid single point of the host alone in the dipole's cell, with a search for lower electronic states, in our DFT code (624 atoms): 70 s on one H100.", "r²SCAN relaxation of the host alone in the perfect supercell, with a search for lower electronic states, in our DFT code (576 atoms): 321 s on 32 vCPUs (AMD EPYC).", "r²SCAN relaxation of the defect in the perfect supercell, with a search for lower electronic states, in our DFT code, 5 runs (577 atoms): 716 to 1,216 s each on 32 vCPUs (AMD EPYC, Intel Xeon).", "HSE06 single point of the defect in the perfect supercell, with a search for lower electronic states, in our DFT code, 2 runs (577 atoms): 63 to 144 s each on one H200.", "HSE06 single point of the host alone in the perfect supercell, with a search for lower electronic states, in our DFT code (576 atoms): 47 s on one H100.", "dielectric-dependent r²SCAN hybrid single point of the defect in the perfect supercell, with a search for lower electronic states, in our DFT code (577 atoms): 138 s on one H200.", "dielectric-dependent r²SCAN hybrid single point of the host alone in the perfect supercell, with a search for lower electronic states, in our DFT code (576 atoms): 56 s on one H200."]}